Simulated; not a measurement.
{"formula": "Sc5Pb3", "space_group": "P6_3/mcm", "property": "optical response and colour of a metal", "method": {"name": "r²SCAN", "program": "dft", "known_error": "In our tests on 21 metals, its reflectance near 633 nm missed the measured one by 4 percentage points in the median, but by 19 to 28 in copper, TiN and AuAl₂, and in an earlier test by 38 in VN."}, "notes": ["The spectrum is that of independent particles, without local fields or spin–orbit coupling. The free electrons' damping isn't calculated, but taken as 0.1 eV. The transitions between bands are smeared by 0.1 eV, and their lifetimes, which would smooth peaks and dips, are left out.", "A reflectance is a flat surface's at normal incidence, and the colour is that of its mirror reflection in daylight. They and ε are means over polarisations. The film is free-standing and has that mean ε, and the sunlight is AM1.5G. The sphere is far smaller than the wavelength, and a value for a range is a mean over photon energy. The dip is the lowest clear local minimum from 390 to 750 nm, and its place is only rough.", "These are the figures of the magnetic order that is given, and can change much with that order. The plasma energy and colour can be far off if the moments are false.", "The lowest plasmon is taken as the first energy at which ε₁ rises through zero with an ε₂ under 2, or under 5 if that zero is sharp. The strongest peak of energy loss can lie far higher. Over 8 eV ε₁ often grazes zero, so the plasmon can be many eV wide, and another zero could have counted. Its energy hasn't been tested against measurement."], "caution": "The crystal's structure or ground state is in some doubt; see the notes after the results.", "values": {"unscreened_plasma_energy_of_free_electrons_eV": 1.55, "least_unscreened_plasma_energy_over_polarisations_eV": 1.5, "polarisation_of_plasmon_and_onset": "none, as they are those of the mean ε", "lowest_plasmon_eV": 13.94, "interband_onset_eV": null, "reflectance_percent": {"450 nm": 46, "550 nm": 48, "633 nm": 52, "650 nm": 53}, "permittivity_at_633_nm": {"ε1": 2.6, "ε2": 21}, "dip_in_reflectance": {"wavelength_nm": 400, "reflectance_percent": 36}, "interband_ε2": {"0.5 eV": 23, "0.75 eV": 18, "1 eV": 19, "1.25 eV": 22, "1.5 eV": 27, "2 eV": 20, "3 eV": 9.2, "5 eV": 13}, "colour_CIELAB": {"L*": 75, "a*": 0, "b*": 3, "C*": 3}, "sunlight_absorbed_by_an_opaque_piece_percent": 50, "daylight_through_a_10_nm_film_percent": 26, "width_of_hyperbolic_range_eV": 0.0, "absorption_of_a_small_sphere_in_water_um2_per_um3": {"400 to 700 nm": 16, "700 to 1350 nm": 3.8}, "mean_interband_ε2_from_800_to_2500_nm": 21}, "structure": {"cell": {"a": 8.509, "c": 6.188}, "sites": [["Sc", "4d", "1/3", "2/3", 0], ["Sc", "6g", 0.2361, 0, 0.25], ["Pb", "6g", 0.6072, 0, 0.25]], "relaxed_in": "r²SCAN", "starting_structure": "a measured one from the Crystallography Open Database"}, "ground_state": {"method": "r²SCAN", "program": "dft", "energy_above_hull_meV_per_atom": 0, "magnetic_order": "ferromagnetic", "kind_of_order_is_decided_in_this_method": false}, "notes_on_the_results": {"notes": ["The free electrons' plasma energy is 1.55 eV (1.5 across c and 1.7 along c). The mean ε₁ first rises through zero at 0.31 eV, but with an ε₂ of 40 that is too damped to count as a plasmon. The lowest zero that is sharp, or has little loss, is the plasmon at 13.94 eV.", "Up to 8 eV, the mean ε₂ of the transitions between bands has local peaks of 29 at 1.6 eV and 14 at 4.6 eV. It is already over 1 at 0.3 eV, the lowest energy that is looked at, so no onset is given. A clear window, in which it stays under 1 just above the plasmon, is looked for only where the plasmon lies under 5 eV.", "At 633 nm, depending on the polarisation, it reflects 48% across c and 58% along c, a contrast of 10 points.", "Between 0.5 and 5 eV, a small sphere of it in water absorbs with its most prominent peak at 2.88 eV, where its cross-section for each volume is 27 μm² per μm³ and ε is −1.1 + 9.0i for the polarisation that absorbs most. By 5 eV that cross-section has risen further, to 42. The sphere's plasmon needs ε₁ near −3.5 and a small ε₂.", "From 2.39 eV to 2.92 eV, ε₁ is negative for one polarisation and positive for another, and that is the widest of several such stretches. But to count as hyperbolic it has to be larger in size than ε₂ in both, and no such range is 0.05 eV wide. Within that stretch it comes nearest at 2.48 eV, where ε is 2.4 + 14i across c and −3.9 + 21i along c.", "The remaining notes are on the crystal's structure and ground state.", "The magnetic order is undecided, since the lowest states are too close to rank with confidence. DFT often gives a metal weak moments that the real one lacks, so this one's may not be real."]}, "run_times": {"this_property": ["r²SCAN single point with independent-particle optics (16 atoms, 288 k-points, 158 empty bands, spin-polarised): 48 min on 16 vCPUs (AMD EPYC)."]}}